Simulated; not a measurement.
{"film": "amorphous In–Ga–Zn oxide (In:Ga:Zn = 1:1:2)", "defect": "one H in an oxygen vacancy", "method": "Plane-wave PAW DFT in VASP 6.6.1, with the potentials In_d, Ga_d_GW, Zn, O and H, at 450 eV, in a periodic amorphous cell of about 72 metal atoms, made self-consistent at the one k-point (¼, ¼, ¼). Each run begins with a rough one in PBEsol, which in a charged cell gives a BRMIX warning, as it starts from neutral atoms. Every run is a single point at a structure that r²SCAN relaxed in our DFT code, in a cell that a learned potential had quenched. A defect's structure is a minimum from a search about one site. It needn't be the lowest there, nor its charge the stable one. The cell has one defect for about 100 O, and a uniform background cancels any charge. Its O are matched to the perfect film's by the least movement, which also names any vacant site, and a distance from the defect is from the nearest of that site and its H. r²SCAN and LAK are meta-GGAs, and HSE06 is a screened hybrid. A quadrupole coupling, as NMR sees it, is C_Q = eQV_zz/h, where V_zz is the largest principal value in size of the electric field gradient at the nucleus, with the atoms at rest and no spin. η is that tensor's asymmetry, from 0 to 1, and near 1 the sign of C_Q means little. Q is 2.85783 for ²H, −25.58 for ¹⁷O, 772 for ¹¹⁵In, 107 for ⁷¹Ga and 122 for ⁶⁷Zn, in mb (Pyykkö, Mol. Phys. 116, 1328, 2018), the last good to 8%. The cores are frozen, so their polarisation is left out. The atoms described are any H, any hydroxyl's O, the nearest metal to any H on metal and, where electrons are trapped, the nearby metal or pair of metals whose spheres gain most s electrons in r²SCAN. Beside an H, those must also match the metals that hold the electrons in our DFT code. If that leaves no O or no metal, the most changed one is added, which is that within 4 Å whose 1s level the defect moves most, up or down. In, Ga and Zn count as bonded to O within 2.65, 2.35 and 2.5 Å, and to H within 2.45, 2.2 and 2.25, and H to O within 1.3.", "film's_making": "The film is modelled by 8 cubic, periodic and stoichiometric cells of 162 atoms, with no surface and no hydrogen of their own. A learned potential cooled each from a melt, at 30 K/ps from 1,900 to 700 K, at no pressure. Most compositions were cooled more slowly, but those like this one then tend to crystallise. r²SCAN relaxed the cells to zero pressure, though a cube keeps a shear stress of about 1 GPa, and aged them: it put a vacancy (neutral, and +2) or a proton at each O, or a hydride beside each metal atom, relaxed, undid that and relaxed again, and kept any form that was over 0.04 eV lower with no O–O or metal–metal bond. A wider search can still find lower ones. A sputtered or ALD film isn't made so, and its structure may differ.", "known_errors": "Against PySCF's r²SCAN with all electrons in 11 small molecules, the gradients at In, Ga and Zn were on average 10 to 12% too small with the usual potentials, and 2 to 4% with semicore ones, which free the next s and p shells. With either they were about 4% too small at O, and 3% too large at H. In four cells of amorphous InGaZnO₄, semicore potentials raised In's by 10%, Ga's by 9% and Zn's by 4%. No value here is corrected for that. In five defects' cells with the usual potentials, a cutoff of 600 eV or four k-points moved an element's in r²SCAN by under 1% on average. No larger cell was tried, and no second code has repeated a film.", "lab_check": "Against seven measured couplings of Zn, Ga and O in crystalline oxides and hydroxides, r²SCAN's median miss was 20%, which misses our bar of 15%, LAK's 20% and HSE06's 18%. r²SCAN's were 20 to 26% too small at three Ga, 43% at the one Zn, and up to 17% too large at three O. With semicore potentials, which we tried afterwards, its median miss was 18%. We found none at In or H, or in a film.", "series": "Quadrupole couplings: single H atoms in oxygen vacancies in amorphous In–Ga–Zn oxide (In:Ga:Zn = 1:1:2)", "cell": {"name": "cell 1, site 81", "atoms_with_no_defect": "In18 Ga18 Zn36 O90", "side_Å": 12.81, "film's_density_g/cm³": 5.67}, "charge": "−1", "hydrogen_is": "H on metal", "metals_about_the_vacant_site_in_the_perfect_film": "GaZn2", "atoms_within_4_Å_of_the_defect_or_described_below,_by_their_numbers_in_this_cell,_xyz_in_Å": "the vacant site: -0.17 0.91 0.05; H 161: 0.00 0.00 0.00; O 116: -0.73 2.23 -0.46; Ga 21: 1.04 -0.21 1.20; Zn 62: 0.69 1.11 -1.30; Zn 53: -2.02 0.80 -0.23; O 117: 1.63 -1.05 -1.57; O 98: -2.23 -1.28 -0.08; O 92: 0.22 0.62 2.63; O 90: 0.94 -2.08 1.42; O 118: 2.66 0.59 0.70; Zn 61: -0.47 3.75 0.62; O 147: -0.02 0.71 -3.04; O 132: -2.78 0.81 1.73; In 4: 1.41 -2.88 -0.49; Ga 23: -1.53 0.30 2.98; O 157: 2.30 2.22 -1.75; In 14: -0.07 -1.32 -3.07; O 89: -0.60 -2.92 -1.74; O 129: -3.05 0.94 -1.92; Zn 37: 1.17 3.81 -1.65; O 102: -0.61 3.61 2.53; O 125: 1.54 4.28 0.43; In 6: 3.64 -0.50 -1.10; Ga 35: -2.39 -2.85 -0.98; Zn 49: -0.21 -2.60 2.88; O 77: -1.83 -1.50 3.10; Ga 29: -0.85 4.31 -2.82", "about_this_form": ["A wider search in r²SCAN has since found a lower form at this site and charge.", "In r²SCAN this form's highest filled level lies over the conduction edge or within 0.3 eV of it, so in a larger cell the band may take its electrons.", "The perfect film here is a lower form of the cell, to which the search for this defect led.", "Its H is bonded as at charge +1, and metals nearby trap the two further electrons. Except in Ga-rich films with no In, such forms nearly always lie over their site's form at +1 in HSE06, even with the Fermi level at the conduction edge."], "nuclei": [{"nucleus": "²H of atom 161", "is": "an H on metal", "neighbours_(and_how_many_O_each_metal_has)": "Ga at 1.61 Å (3 O), Zn at 1.84 Å (4 O), Zn at 2.18 Å (4 O); nearest O at 2.39 and 2.49 Å", "C_Q_MHz": {"r²SCAN": 0.065, "LAK": 0.068, "HSE06": 0.067}, "η": {"r²SCAN": 0.4, "LAK": 0.4, "HSE06": 0.43}}, {"nucleus": "¹⁷O of atom 116", "is": "the most changed O within 4 Å", "neighbours_(and_how_many_O_each_metal_has)": "Zn at 1.88 Å (4 O), Zn at 1.94 Å (4 O), Zn at 2.00 Å (4 O)", "from_the_defect_Å": 1.52, "in_the_perfect_film": "Ga at 1.83 Å (4 O), Zn at 1.92 Å (4 O), Zn at 1.94 Å (4 O), Zn at 2.50 Å (5 O)", "moved_from_there_Å": 1.52, "in_the_perfect_film_in_r²SCAN": {"C_Q_MHz": -2.92, "η": 0.93}, "C_Q_MHz": {"r²SCAN": 5.19, "LAK": 4.89, "HSE06": 5.37}, "η": {"r²SCAN": 0.41, "LAK": 0.4, "HSE06": 0.43}}, {"nucleus": "⁷¹Ga of atom 21", "is": "the nearest metal to an H on metal", "neighbours": "O at 1.85, 1.87 and 1.88 Å; H at 1.61 Å; nearest metal Zn at 2.85 Å", "from_the_defect_Å": 1.61, "in_the_perfect_film": "O at 1.83, 1.86, 1.87 and 1.89 Å; nearest metal Zn at 2.96 Å", "moved_from_there_Å": 0.2, "in_the_perfect_film_in_r²SCAN": {"C_Q_MHz": 10.9, "η": 0.78}, "C_Q_MHz": {"r²SCAN": -3.8, "LAK": -3.8, "HSE06": -3.8}, "η": {"r²SCAN": 0.5, "LAK": 0.5, "HSE06": 0.55}}, {"nucleus": "⁷¹Ga of atom 29", "is": "a metal with a share of the trapped electrons", "neighbours": "O at 1.86, 1.93 and 1.99 Å; nearest metal Zn at 2.39 Å", "from_the_defect_Å": 4.5, "in_the_perfect_film": "O at 1.82, 1.83, 1.84 and 1.85 Å; nearest metal Zn at 2.99 Å", "moved_from_there_Å": 0.25, "s_electrons_gained_in_r²SCAN": 0.12, "in_the_perfect_film_in_r²SCAN": {"C_Q_MHz": 5.6, "η": 0.83}, "C_Q_MHz": {"r²SCAN": -27.8, "LAK": -29.2, "HSE06": -29.4}, "η": {"r²SCAN": 0.32, "LAK": 0.29, "HSE06": 0.29}}, {"nucleus": "⁶⁷Zn of atom 37", "is": "a metal with a share of the trapped electrons", "neighbours": "O at 1.95, 2.05 and 2.16 Å; nearest metal Ga at 2.39 Å", "from_the_defect_Å": 3.61, "in_the_perfect_film": "O at 1.91, 1.93, 1.94 and 2.07 Å; nearest metal Zn at 2.76 Å", "moved_from_there_Å": 0.5, "s_electrons_gained_in_r²SCAN": 0.07, "in_the_perfect_film_in_r²SCAN": {"C_Q_MHz": 27.0, "η": 0.4}, "C_Q_MHz": {"r²SCAN": 24.6, "LAK": 25.4, "HSE06": 25.7}, "η": {"r²SCAN": 0.8, "LAK": 0.82, "HSE06": 0.86}}], "other_atoms_within_4_Å": {"columns": "the atom (and its neighbours), its distance from the defect in Å, C_Q in MHz in the perfect film in r²SCAN, the same here in r²SCAN, LAK and HSE06, and η here in r²SCAN", "rows": ["Zn 62 (4 O and 1 H, was 5 O) 1.62 32.0 13.6 13.8 13.8 0.71", "Zn 53 (4 O and 1 H, was 4 O) 1.87 -21.6 28.0 28.6 28.5 0.41", "O 117 (In3Zn) 2.49 3.85 4.31 3.98 4.55 0.63", "O 98 (InGaZn) 2.58 4.48 5.09 4.76 5.33 0.66", "O 92 (InGa2) 2.63 4.64 5.04 4.69 5.30 0.83", "O 90 (InGaZn) 2.68 5.58 4.90 4.65 5.08 0.06", "O 118 (In2GaZn) 2.81 4.04 3.92 3.70 4.15 0.37", "Zn 61 (4 O) 2.91 -30.6 -26.3 -26.6 -27.8 0.56", "O 147 (In2Zn) 3.10 3.37 3.22 2.85 3.49 0.50", "O 132 (InGaZn2) 3.10 3.24 3.17 3.01 3.17 0.73", "In 4 (6 O) 3.24 190 191 191 201 0.67", "Ga 23 (4 O) 3.29 -14.6 12.8 12.8 13.4 0.83", "O 157 (Zn4) 3.33 -1.71 1.13 1.07 1.16 0.35", "In 14 (5 O) 3.34 -289 -304 -299 -321 0.21", "O 89 (In3Ga) 3.45 3.19 2.98 2.77 3.14 0.31", "O 129 (InZn3) 3.49 -3.11 -3.00 -2.86 -3.05 0.77", "O 102 (In2Zn) 3.69 5.30 4.81 4.41 5.06 0.58", "O 125 (InGaZn2) 3.80 2.80 3.73 3.56 3.88 0.42", "In 6 (6 O) 3.83 -161 -162 -160 -170 0.81", "Ga 35 (4 O) 3.84 22.0 22.0 22.1 22.7 0.94", "Zn 49 (4 O) 3.88 -13.9 -12.9 -13.2 -13.5 0.75", "O 77 (InGaZn2) 3.90 2.57 2.78 2.53 2.92 0.11"]}, "run_times": ["r²SCAN ground state, with core levels and field gradients, in VASP, 2 runs (162 atoms): 627 to 728 s each on 16 vCPUs (AMD EPYC).", "LAK ground state, with core levels and field gradients, in VASP (162 atoms): 896 s on 16 vCPUs (AMD EPYC).", "HSE06 ground state, with core levels and field gradients, in VASP (162 atoms): 2,634 s on 16 vCPUs (Intel Xeon)."]}